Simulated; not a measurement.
{"material": "amorphous SiO₂/largely crystalline HfO₂ with an oxide layer of 75% Al and 25% Te", "family": "dipole layers between amorphous silica and largely crystalline hafnia", "design": {"dopant": "Al", "codopant": "Te", "share": 25}, "added_cations_1e14_per_cm2": {"Al": 5.44, "Te": 1.81}, "method": "Learned potentials made this structure. NEP89 quenched the two films, and PET-MAD relaxed them, and then, with every mass set to 25 u, melted the middle of the stack at 5000 K, held it at 3200 K for 4.5 ps, cooled it to 1400 K in 9 ps and then to 100 K, and relaxed it. r²SCAN at 500 eV (PAW, Γ point, dipole correction) then relaxed it for up to 12 steps, towards 0.12 eV/Å. Atoms tagged 0 stayed where the potentials put them, and those tagged 2 moved as one body. The undoped stacks' and crystalline oxides' values were calculated beforehand in the DFT code, with the same PAW files. A threshold shift is the vacuum step of a blank, which is the same stack with a layer of HfO₂, less this stack's.", "check_against_measurements": "This method missed its check: for six elements, differences between mean shifts were 0.32 V off, where 0.25 was allowed and predicting no change gives 0.44. That supports a large change's direction, and not its size. The other quantities are unchecked. Measured with Al alone, in other stacks: +40 mV for each 10¹⁴/cm² (Suarez-Segovia et al., IEEE Electron Device Letters), and +0.12 V for 0.56 nm of its oxide (Zheng et al., IEEE Transactions on Electron Devices, 2022). No measured shift was compared for Te.", "limits": "There is no silicon channel, gate metal or fixed charge, and the layer was put at the interface by hand. The potentials have no explicit long-range electrostatics. PET-MAD's energies favour large dipoles more than r²SCAN's do, so it probably exaggerates differences between layers. The slab's free faces can set its gap. The melt's height is fixed by an assumed volume for each oxide, which the added thickness mostly repeats.", "note": "This is one small glass. Its step scatters from glass to glass by 0.6 to 1.2 V, depending on the layer, so only the mean of many is a prediction. A state's shares are as the DFT code divides it among the atoms, and another division would give other shares.", "zero_of_the_shifts": "The blank only adds HfO₂ to HfO₂, which should shift nothing, yet its vacuum step lies 0.26 ± 0.05 V from that of the stack with no layer, for an unknown cause. So the zero of these shifts is unsure by about that much, and those from the blank were mostly more negative than the measured ones. This layer's mean shift is negative from the blank and positive from the stack with no layer, so the calculation doesn't show which way it moves a threshold.", "threshold_shift_of_all_cells_V": {"mean": -0.056, "standard_error": 0.079, "cells": 127, "mean_from_the_stack_with_no_layer": 0.21}, "r2SCAN": {"vacuum_step_hafnia_less_silica_eV": -2.285, "slab_gap_eV": 3.347, "highest_filled_state_shares": {"O": 0.94, "Si": 0.0, "Hf": 0.01, "Al": 0.05, "Te": 0.0}, "lowest_empty_state_shares": {"O": 0.4, "Si": 0.0, "Hf": 0.6, "Al": 0.0, "Te": 0.0}, "threshold_shift_V": 0.641, "largest_force_left_eV_per_angstrom": 0.086, "dopants": {"Al": {"effective_coordination_number": 4.16, "oxygen_bond_angstrom": 1.792, "share_of_its_oxygens_on_Si": 0.33, "share_of_its_oxygens_on_Hf": 0.44}, "Te": {"effective_coordination_number": 3.61, "oxygen_bond_angstrom": 1.935, "share_of_its_oxygens_on_Si": 0.14, "share_of_its_oxygens_on_Hf": 0.71}}, "Si_O_Si_bridges": 45, "oxygens_on_one_Si": 6, "O_O_bonds": 0}, "structure_from_the_learned_potentials": {"cell_angstrom": [10.5, 10.5, 29.0], "elements": "O Si Si O O Si Si O O Si O O Si O O O O O Si O O O O O O O O O Si O O Si O O O Si Si O O O Si O O O Si O O Si O O Si Si Si O Si O O O O Si O O Si Si Si O Si Si O O O O O O Hf O Hf Hf O O O O Hf Hf O Hf O O O O O O Hf Hf O O Hf Hf O O Hf O O Hf Hf O O O O Hf Hf O O Hf O O Hf O O O O O Hf O O Hf O Hf O Hf O O O O Hf O O O Hf O O O O Hf O Al Al Te Al Al O O O Al O Al O O O O O O Te O O", "tags": "011101000001011010001111010101010000000011110111101000111001010111011001112211222121221112221211221122122221111211211122121212111222221211221121111111111111111111111", "positions_angstrom": [[0.079, 10.281, 7.741], [7.878, 3.175, 11.66], [8.847, 6.035, 12.268], [1.314, 3.681, 9.908], [1.404, 2.57, 7.538], [6.765, 2.711, 9.183], [5.028, 10.358, 7.106], [2.867, 2.865, 5.427], [10.083, 4.404, 7.761], [9.795, 4.608, 6.15], [2.537, 8.238, 8.51], [8.034, 3.298, 10.043], [1.362, 2.436, 5.916], [8.371, 6.948, 10.996], [4.848, 10.449, 11.448], [9.0, 10.304, 5.582], [8.823, 9.171, 12.156], [5.268, 10.115, 8.685], [1.043, 3.939, 8.337], [8.203, 4.44, 5.798], [8.921, 9.12, 9.418], [5.1, 5.114, 11.896], [2.068, 1.258, 10.524], [0.965, 9.327, 10.144], [4.459, 1.349, 6.802], [3.463, 9.266, 13.719], [0.972, 0.906, 5.526], [4.483, 7.674, 11.562], [0.024, 10.211, 6.104], [1.011, 2.893, 12.314], [4.045, 9.175, 6.573], [5.075, 3.603, 11.338], [6.815, 3.069, 7.582], [0.403, 8.743, 5.583], [2.076, 5.134, 7.942], [9.358, 0.05, 8.794], [3.682, 5.298, 8.164], [0.218, 3.483, 5.389], [10.279, 6.094, 5.7], [7.656, 1.917, 5.463], [4.022, 6.196, 11.296], [0.988, 8.017, 12.664], [8.098, 4.621, 12.314], [3.551, 3.091, 11.516], [0.621, 7.326, 6.323], [3.874, 5.661, 9.737], [4.645, 2.201, 17.986], [5.807, 10.365, 10.188], [6.716, 9.059, 10.55], [2.228, 7.192, 6.112], [0.803, 0.313, 10.677], [4.264, 2.882, 6.273], [7.805, 0.562, 6.327], [8.265, 0.832, 7.872], [10.413, 1.934, 12.981], [6.682, 1.218, 9.856], [5.451, 3.469, 9.762], [6.435, 10.212, 6.323], [4.238, 3.925, 7.531], [1.166, 6.645, 11.859], [4.31, 6.599, 7.411], [0.978, 6.827, 10.253], [3.308, 7.849, 7.121], [2.042, 2.8, 11.066], [1.1, 7.985, 9.167], [9.984, 0.961, 9.97], [7.058, 3.302, 6.011], [8.202, 8.562, 10.795], [2.582, 5.905, 12.047], [5.545, 3.432, 5.394], [0.199, 7.421, 7.907], [0.401, 0.374, 12.349], [2.22, 9.421, 18.846], [6.649, 7.03, 18.826], [4.176, 3.796, 22.085], [0.294, 3.798, 23.56], [5.778, 8.852, 19.492], [2.984, 7.506, 18.047], [5.592, 5.551, 21.602], [3.062, 5.546, 21.797], [2.736, 0.294, 23.608], [7.627, 1.475, 18.95], [6.84, 2.045, 23.186], [10.413, 5.505, 19.407], [8.313, 5.546, 21.798], [6.841, 9.044, 23.186], [3.881, 5.533, 18.009], [2.222, 1.714, 19.0], [6.734, 4.111, 19.315], [7.985, 7.294, 23.609], [5.545, 3.799, 23.557], [5.589, 2.048, 21.6], [3.079, 3.592, 18.255], [1.591, 9.043, 23.187], [6.274, 8.914, 13.642], [7.435, 6.719, 16.051], [1.59, 5.544, 23.188], [4.177, 7.296, 22.087], [1.382, 6.986, 19.181], [1.94, 7.84, 16.482], [1.59, 2.045, 23.186], [0.295, 0.298, 23.559], [7.611, 9.38, 18.919], [9.428, 3.796, 22.086], [9.427, 7.297, 22.086], [0.294, 7.3, 23.562], [0.34, 2.049, 21.602], [9.617, 3.717, 20.009], [10.021, 0.298, 19.873], [8.305, 7.724, 17.79], [5.427, 5.542, 19.454], [3.063, 9.045, 21.798], [7.74, 9.219, 16.47], [7.832, 8.422, 14.606], [7.986, 0.294, 23.608], [1.239, 4.128, 18.756], [8.5, 0.357, 17.614], [4.227, 3.802, 19.999], [2.735, 7.292, 23.61], [3.062, 2.047, 21.796], [10.01, 9.19, 17.708], [8.312, 9.046, 21.797], [3.583, 0.326, 18.172], [2.736, 3.795, 23.611], [9.468, 7.38, 19.854], [9.426, 0.296, 22.084], [4.814, 0.265, 19.831], [5.993, 2.321, 19.504], [2.37, 2.806, 16.485], [4.176, 0.296, 22.085], [5.544, 0.3, 23.558], [0.342, 5.55, 21.603], [8.313, 2.047, 21.796], [5.544, 7.299, 23.561], [0.423, 8.931, 19.506], [0.341, 9.049, 21.602], [4.542, 8.934, 17.916], [9.817, 9.291, 14.631], [6.841, 5.544, 23.187], [5.591, 9.049, 21.603], [4.353, 7.334, 20.003], [7.362, 1.283, 16.214], [7.986, 3.794, 23.61], [0.272, 2.14, 19.316], [10.274, 1.613, 17.38], [1.008, 1.605, 15.815], [0.415, 8.742, 16.084], [8.945, 5.534, 15.819], [3.696, 2.09, 15.493], [2.86, 10.266, 14.901], [5.164, 2.906, 15.11], [2.467, 1.456, 14.416], [9.802, 7.296, 16.168], [4.778, 9.068, 12.618], [8.925, 2.153, 12.357], [10.349, 9.238, 12.985], [7.493, 4.069, 16.127], [6.319, 2.82, 12.091], [10.425, 5.674, 12.272], [8.503, 6.712, 13.701], [9.124, 5.604, 17.822], [1.355, 10.31, 15.928], [7.027, 2.64, 14.989], [3.96, 0.444, 16.187], [10.305, 2.001, 14.568]]}, "structure_after_r2SCAN": {"cell_angstrom": [10.5, 10.5, 29.0], "elements": "O Si Si O O Si Si O O Si O O Si O O O O O Si O O O O O O O O O Si O O Si O O O Si Si O O O Si O O O Si O O Si O O Si Si Si O Si O O O O Si O O Si Si Si O Si Si O O O O O O Hf O Hf Hf O O O O Hf Hf O Hf O O O O O O Hf Hf O O Hf Hf O O Hf O O Hf Hf O O O O Hf Hf O O Hf O O Hf O O O O O Hf O O Hf O Hf O Hf O O O O Hf O O O Hf O O O O Hf O Al Al Te Al Al O O O Al O Al O O O O O O Te O O", "tags": "011101000001011010001111010101010000000011110111101000111001010111011001112211222121221112221211221122122221111211211122121212111222221211221121111111111111111111111", "positions_angstrom": [[0.079, 10.281, 7.741], [7.827, 3.194, 11.636], [8.819, 6.032, 12.252], [1.305, 3.688, 9.905], [1.404, 2.57, 7.538], [6.736, 2.72, 9.177], [5.028, 10.358, 7.106], [2.867, 2.865, 5.427], [10.083, 4.404, 7.761], [9.795, 4.608, 6.15], [2.537, 8.238, 8.51], [7.985, 3.354, 10.027], [1.362, 2.436, 5.916], [8.338, 6.952, 10.987], [4.79, 10.49, 11.414], [9.0, 10.304, 5.582], [8.736, 9.154, 12.208], [5.268, 10.115, 8.685], [1.043, 3.939, 8.337], [8.203, 4.44, 5.798], [8.903, 9.148, 9.467], [5.072, 5.131, 11.882], [2.073, 1.259, 10.517], [0.947, 9.327, 10.131], [4.459, 1.349, 6.802], [3.352, 9.377, 13.681], [0.972, 0.906, 5.526], [4.372, 7.696, 11.551], [0.024, 10.211, 6.104], [0.928, 2.889, 12.261], [4.045, 9.175, 6.573], [5.026, 3.617, 11.324], [6.815, 3.069, 7.582], [0.403, 8.743, 5.583], [2.076, 5.134, 7.942], [9.358, 0.05, 8.794], [3.682, 5.298, 8.164], [0.218, 3.483, 5.389], [10.279, 6.094, 5.7], [7.656, 1.917, 5.463], [3.973, 6.198, 11.291], [0.925, 7.989, 12.628], [8.06, 4.621, 12.339], [3.508, 3.107, 11.542], [0.621, 7.326, 6.323], [3.849, 5.658, 9.74], [4.434, 2.432, 17.864], [5.784, 10.386, 10.183], [6.667, 9.064, 10.56], [2.228, 7.192, 6.112], [0.802, 0.322, 10.643], [4.264, 2.882, 6.273], [7.805, 0.562, 6.327], [8.265, 0.832, 7.872], [10.331, 1.926, 12.916], [6.686, 1.226, 9.858], [5.4, 3.446, 9.754], [6.435, 10.212, 6.323], [4.238, 3.925, 7.531], [1.134, 6.614, 11.838], [4.31, 6.599, 7.411], [0.986, 6.814, 10.236], [3.308, 7.849, 7.121], [2.011, 2.801, 11.059], [1.102, 7.98, 9.16], [9.997, 0.991, 9.938], [7.058, 3.302, 6.011], [8.148, 8.567, 10.806], [2.545, 5.873, 12.058], [5.545, 3.432, 5.394], [0.199, 7.421, 7.907], [0.35, 0.37, 12.301], [2.04, 9.63, 18.758], [6.448, 7.257, 18.711], [3.97, 4.028, 21.958], [0.088, 4.03, 23.432], [5.575, 9.081, 19.359], [2.814, 7.707, 17.951], [5.385, 5.782, 21.475], [2.855, 5.777, 21.67], [2.53, 0.526, 23.48], [7.408, 1.693, 18.79], [6.633, 2.277, 23.058], [10.228, 5.727, 19.288], [8.107, 5.778, 21.67], [6.634, 9.276, 23.058], [3.698, 5.747, 17.882], [2.017, 1.949, 18.89], [6.521, 4.319, 19.239], [7.779, 7.526, 23.482], [5.338, 4.03, 23.43], [5.382, 2.28, 21.473], [2.872, 3.818, 18.12], [1.384, 9.275, 23.06], [6.16, 8.938, 13.545], [7.324, 6.908, 15.929], [1.384, 5.776, 23.061], [3.971, 7.528, 21.959], [1.19, 7.207, 19.066], [1.829, 8.013, 16.361], [1.384, 2.277, 23.058], [0.088, 0.53, 23.432], [7.39, 9.611, 18.742], [9.221, 4.028, 21.958], [9.22, 7.529, 21.958], [0.088, 7.532, 23.434], [0.133, 2.281, 21.475], [9.438, 3.945, 19.898], [9.813, 0.524, 19.76], [8.124, 7.937, 17.679], [5.237, 5.76, 19.323], [2.856, 9.276, 21.67], [7.648, 9.405, 16.289], [7.756, 8.535, 14.454], [7.78, 0.526, 23.481], [1.012, 4.352, 18.558], [8.301, 0.569, 17.455], [3.994, 4.04, 19.873], [2.529, 7.524, 23.483], [2.856, 2.279, 21.669], [9.847, 9.414, 17.605], [8.106, 9.278, 21.67], [3.366, 0.539, 18.033], [2.53, 4.027, 23.484], [9.273, 7.613, 19.734], [9.22, 0.528, 21.957], [4.599, 0.493, 19.698], [5.781, 2.526, 19.369], [2.201, 2.97, 16.359], [3.969, 0.528, 21.957], [5.338, 0.532, 23.431], [0.135, 5.782, 21.476], [8.106, 2.279, 21.668], [5.337, 7.531, 23.434], [0.237, 9.156, 19.391], [0.134, 9.281, 21.474], [4.351, 9.158, 17.793], [9.8, 9.378, 14.568], [6.635, 5.776, 23.06], [5.385, 9.281, 21.475], [4.153, 7.556, 19.882], [7.157, 1.499, 16.074], [7.78, 4.026, 23.483], [0.068, 2.362, 19.184], [10.092, 1.8, 17.264], [0.871, 1.741, 15.74], [0.299, 8.906, 16.035], [8.816, 5.696, 15.792], [3.546, 2.282, 15.357], [2.755, 10.415, 14.833], [5.005, 3.133, 14.997], [2.334, 1.578, 14.307], [9.71, 7.427, 16.191], [4.652, 9.116, 12.57], [8.847, 2.122, 12.284], [10.324, 9.238, 12.937], [7.302, 4.283, 16.057], [6.272, 2.835, 12.072], [10.386, 5.648, 12.229], [8.491, 6.753, 13.675], [8.865, 5.785, 17.779], [1.283, 10.479, 15.936], [6.862, 2.888, 14.886], [3.858, 0.655, 16.075], [10.168, 2.031, 14.492]]}, "run_times": ["melt and quench of 2 cells with the learned potential PET-MAD, 64 runs (165 atoms): 1,908 to 4,987 s each on 4 vCPUs (AMD EPYC, Intel Xeon).", "r²SCAN relaxation, 128 runs (165 atoms): 108 to 736 s each on 16 vCPUs (AMD EPYC, Intel Xeon).", "HSE06 single point, 4 runs (165 atoms): 373 to 729 s each on 16 vCPUs (AMD EPYC, Intel Xeon)."]}